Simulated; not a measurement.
{"formula": "Ba2InRhO6", "space_group": "Fm-3m", "property": "magnetic ground state among collinear orders", "method": {"name": "r²SCAN", "program": "dft", "known_error": "On oxides and halides that come out as metals without a U in our tests, it told rightly whether a magnet has a net moment or is an antiferromagnet in 25 of 44, and gave moments to 32 of 38 that have no magnetic order. Its competing phases and elements may have used any of our builds. Put on one zero, their energies agreed within 0.13 meV per atom in nine of ten, but about one magnetic run in fifty ended in another state."}, "notes": ["The moments are spins alone, and a site's is that within a sphere whose radius is about 0.4 of its atom's shortest bond. That holds only a third to three quarters of a 4d or 5d ion's spin.", "Without a U, r²SCAN can turn an insulating oxide or halide with moments into a metal.", "r²SCAN can give a metal moments that are too large, or that the real one lacks, and can choose the wrong order."], "caution": "Some of these results are doubtful; see the notes after them.", "values": {"magnetic_order": "ferromagnetic", "kind_of_order_is_decided_in_this_method": true, "net_moment_μB_per_formula_unit": 2.0, "magnetisation_T": 0.17, "site_moments_μB": {"Rh": 0.89, "O": 0.14}, "spin_polarisation_at_fermi_level_percent": -100, "whole_band_gap_of_the_insulating_spin_eV": 1.1, "list_of_orders": [{"order": "parallel spins", "energy_meV_per_magnetic_atom": 0}, {"order": "spins opposed in 1/4 of the Rh–Rh pairs at 5.80 Å", "energy_meV_per_magnetic_atom": 9.8}, {"order": "spins opposed in half of the Rh–Rh pairs at 5.80 Å", "energy_meV_per_magnetic_atom": 27}, {"order": "spins opposed in 2/3 of the Rh–Rh pairs at 5.80 Å", "energy_meV_per_magnetic_atom": 65}]}, "structure": {"cell": {"a": 8.207}, "sites": [["Ba", "8c", 0.25, 0.25, 0.25], ["In", "4a", 0, 0, 0], ["Rh", "4b", 0.5, 0.5, 0.5], ["O", "24e", 0.2605, 0, 0]], "relaxed_in": "r²SCAN", "starting_structure": "a calculated one from the Alexandria database"}, "ground_state": {"method": "r²SCAN", "program": "dft", "energy_above_hull_meV_per_atom": 8}, "notes_on_the_results": {"notes": ["By their coarse meshes of k-points, the list's energies can be several meV off.", "The polarisation is averaged over about 0.1 eV, and is negative since it favours the minority spin.", "This is the lowest state found from nine collinear starts. The list's distances and energies, per Rh, are from rougher runs with fewer k-points, on the structure relaxed from parallel spins. With the two compared states relaxed and with the full k-points, the best other state of short period (spins opposed in half of the pairs at 5.80 Å) lies 27 meV per Rh higher. An order that turns over less often, as with two layers up and two down, or unevenly, as with one spin in four, lies closer to parallel spins, at +14.7 meV per Rh with the full k-points, but isn't counted as the best other state. The list leaves out the state without moments, which lies at +302.", "The Rh ions lie on a symmetry axis and, by a rough count from the net moment, may have their d level partly filled. Uniform strains that split it led to no clearly lower state, but no run started from a Jahn–Teller distortion that alternates from ion to ion. So r²SCAN could have missed a gap that needs such a distortion, or an order of the orbitals or charges.", "It is a half-metal, with its gap in the majority spin.", "The ground state leaves out spin–orbit coupling, which is strong on Rh, and can change or remove the moments, and with them the order and any gap."]}}